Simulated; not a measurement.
{"material": "Al₀.₅Ga₀.₅N/In₀.₁₈₇₅Al₀.₃₇₅Ga₀.₄₃₇₅N on GaN(0001)", "family": "junctions of wurtzite nitrides and oxides", "design": {"substrate": "GaN", "face": "0001", "first": "Al0.5Ga0.5N", "second": "In0.1875Al0.375Ga0.4375N"}, "junction": "Al₀.₅Ga₀.₅N/In₀.₁₈₇₅Al₀.₃₇₅Ga₀.₄₃₇₅N on GaN(0001)", "substrate": "GaN", "face": "0001", "method": "VASP. Each layer is strained to the substrate's lattice and relaxed in r²SCAN+rVV10. Its band edges are HSE06's, plus the shift that spin–orbit coupling gives the valence edge in r²SCAN. A superlattice of the two, relaxed in r²SCAN, lines them up. An alloy's conduction edge is the centre of its lowest unfolded valley.", "check_against_measurements": {"summary": "Against ten measured wurtzite junctions, all with GaN or ZnO as one side, changes in the barrier for holes were worse than predicting none. That comes from ScAlN on GaN, which missed a second-hand value (Jin et al., 2020, as quoted by Lonergan et al., 2026) by 0.79 eV. Our DFT code gives the same barrier within 0.01, and the cause is unchecked. Scandium was left out of these rules after that was seen. The other nine missed by 0.07 on average, where their measured barriers average only 0.11 and none is over 0.25, so they miss the bar too. Of four barriers for electrons, two came out at about half the measured value, and one at over twice it. Larger barriers are unchecked, and the gaps weren't scored.", "properties": {"barrier for electrons": {"bar": "missed, with only four measured junctions against the six needed, which were 0.18 eV off on barriers that average 0.33", "least_change_taken_as_resolved": "0.35 eV"}, "barrier for holes": {"bar": "missed, with an error in a change of 0.25 eV, or 0.09 without one junction with scandium, where predicting no change has 0.17 and the bar is half of that", "least_change_taken_as_resolved": "0.35 eV"}}, "failed": {"barrier for holes, counting one junction with scandium, which was then left out of the family": "an error in a change of 0.25 eV, against a bar of 0.09 and 0.17 for predicting no change"}}, "limits": "The atoms are at rest and the interfaces abrupt. Each layer is taken as coherent and uniform, whether or not it could be grown so. This method's gaps are mostly too small, by up to about 0.3 eV in cubic III–V compounds, 0.5 in cubic II–VI ones and 0.9 in ZnO, so it can close a narrow gap that is really open. On this polar face the layers' polarisation gives them fields. The barriers are the steps at the interfaces, without those. An alloy's small cell can split its top valence bands without any strain, which lifts its valence edge. The small cell also mixes the valleys, so the conduction edge can lie 0.3 eV above the cell's lowest level, and is then uncertain by about 0.1. The line-up is the mean over two cuts of the alloy's cell, of which the first is shown.", "definition": "A barrier is the step in energy that a carrier meets in passing from the first layer into the second, as the mean of the superlattice's two interfaces. For electrons it is the second layer's conduction edge less the first's, and for holes the first layer's valence edge less the second's.", "barriers_eV": {"HSE06": {"electrons": -0.65, "holes": -0.269}, "HSE06 with spin–orbit coupling": {"electrons": -0.65, "holes": -0.27}}, "alignment_as_calculated": "of type I, with both carriers in the second layer, though its smaller barrier is near enough to zero for the method's error to change the type", "fields_along_0001_in_the_superlattices_layers_MV_per_cm": [2.4, -2.6], "first_layer": {"material": "Al0.5Ga0.5N", "cell": "one special quasirandom structure of 32 atoms", "unstrained_a_by_Vegards_law_A": 3.142, "mean_strain_in_plane_percent": 1.27, "strain_along_growth_axis_percent": -0.5, "mean_tensile_stress_in_plane_GPa": 6.0, "mean_bond_lengths_A": {"Al–N": 1.906, "Ga–N": 1.957}, "band_gap_eV": {"HSE06": 4.12, "HSE06 with spin–orbit coupling": 4.121}, "HSE06_valleys_above_conduction_edge_eV": {"Γ": [0.0], "U": [1.61, 1.62, 1.62], "K": [2.23], "M": [2.25, 2.27, 2.3]}, "r2SCAN_splitting_of_top_two_valence_bands_by_strain_and_the_cells_low_symmetry_eV": 0.084, "structure_before_relaxing": {"cell_A": [[6.364, 0.0, 0.0], [-3.182, 5.511, 0.0], [0.0, 0.0, 10.075]], "symbols": ["Al", "N", "Al", "N", "Ga", "N", "Ga", "N", "Al", "N", "Al", "N", "Ga", "N", "Ga", "N", "Al", "N", "Ga", "N", "Al", "N", "Ga", "N", "Ga", "N", "Al", "N", "Ga", "N", "Al", "N"], "positions_A": [[0.0, 1.837, 1.259], [0.0, 1.837, 3.149], [1.591, 0.919, 3.778], [1.591, 0.919, 0.63], [0.0, 1.837, 6.297], [0.0, 1.837, 8.186], [1.591, 0.919, 8.816], [1.591, 0.919, 5.667], [-1.591, 4.593, 1.259], [-1.591, 4.593, 3.149], [0.0, 3.674, 3.778], [0.0, 3.674, 0.63], [-1.591, 4.593, 6.297], [-1.591, 4.593, 8.186], [0.0, 3.674, 8.816], [0.0, 3.674, 5.667], [3.182, 1.837, 1.259], [3.182, 1.837, 3.149], [4.773, 0.919, 3.778], [4.773, 0.919, 0.63], [3.182, 1.837, 6.297], [3.182, 1.837, 8.186], [4.773, 0.919, 8.816], [4.773, 0.919, 5.667], [1.591, 4.593, 1.259], [1.591, 4.593, 3.149], [3.182, 3.674, 3.778], [3.182, 3.674, 0.63], [1.591, 4.593, 6.297], [1.591, 4.593, 8.186], [3.182, 3.674, 8.816], [3.182, 3.674, 5.667]]}, "structure_after_relaxing": {"cell_A": [[6.364, 0.0, 0.0], [-3.182, 5.511, 0.0], [0.0, 0.0, 10.101]], "symbols": ["Al", "N", "Al", "N", "Ga", "N", "Ga", "N", "Al", "N", "Al", "N", "Ga", "N", "Ga", "N", "Al", "N", "Ga", "N", "Al", "N", "Ga", "N", "Ga", "N", "Al", "N", "Ga", "N", "Al", "N"], "positions_A": [[0.003, 1.836, 1.266], [0.034, 1.854, 3.161], [1.595, 0.919, 3.743], [1.593, 0.917, 0.713], [0.009, 1.838, 6.275], [0.005, 1.837, 8.224], [1.597, 0.92, 8.846], [1.63, 0.937, 5.647], [-1.597, 4.591, 1.264], [-1.597, 4.592, 3.171], [-0.006, 3.673, 3.743], [-0.037, 3.654, 0.701], [-1.593, 4.594, 6.276], [-1.627, 4.577, 8.237], [-0.005, 3.676, 8.846], [-0.002, 3.676, 5.636], [3.18, 1.844, 1.257], [3.146, 1.862, 3.148], [4.768, 0.926, 3.761], [4.771, 0.96, 0.695], [3.174, 1.842, 6.285], [3.175, 1.879, 8.19], [4.765, 0.925, 8.831], [4.736, 0.938, 5.715], [1.6, 4.587, 1.256], [1.596, 4.553, 3.208], [3.188, 3.669, 3.759], [3.223, 3.651, 0.635], [1.595, 4.584, 6.285], [1.625, 4.571, 8.251], [3.185, 3.668, 8.833], [3.185, 3.631, 5.653]]}}, "second_layer": {"material": "In0.1875Al0.375Ga0.4375N", "cell": "one special quasirandom structure of 32 atoms", "unstrained_a_by_Vegards_law_A": 3.219, "mean_strain_in_plane_percent": -1.15, "strain_along_growth_axis_percent": 0.83, "mean_tensile_stress_in_plane_GPa": -4.8, "mean_bond_lengths_A": {"Al–N": 1.896, "Ga–N": 1.952, "In–N": 2.095}, "band_gap_eV": {"HSE06": 3.202, "HSE06 with spin–orbit coupling": 3.201}, "HSE06_valleys_above_conduction_edge_eV": {"Γ": [0.0], "U": [2.04, 2.04, 2.04], "K": [2.69], "M": [3.06, 3.0, 2.99]}, "r2SCAN_splitting_of_top_two_valence_bands_by_strain_and_the_cells_low_symmetry_eV": 0.043, "structure_before_relaxing": {"cell_A": [[6.364, 0.0, 0.0], [-3.182, 5.511, 0.0], [0.0, 0.0, 10.476]], "symbols": ["Ga", "N", "Ga", "N", "In", "N", "Al", "N", "Ga", "N", "Ga", "N", "Al", "N", "In", "N", "Al", "N", "In", "N", "Al", "N", "Ga", "N", "Al", "N", "Ga", "N", "Al", "N", "Ga", "N"], "positions_A": [[0.0, 1.837, 1.31], [0.0, 1.837, 3.274], [1.591, 0.919, 3.929], [1.591, 0.919, 0.655], [0.0, 1.837, 6.548], [0.0, 1.837, 8.512], [1.591, 0.919, 9.167], [1.591, 0.919, 5.893], [-1.591, 4.593, 1.31], [-1.591, 4.593, 3.274], [0.0, 3.674, 3.929], [0.0, 3.674, 0.655], [-1.591, 4.593, 6.548], [-1.591, 4.593, 8.512], [0.0, 3.674, 9.167], [0.0, 3.674, 5.893], [3.182, 1.837, 1.31], [3.182, 1.837, 3.274], [4.773, 0.919, 3.929], [4.773, 0.919, 0.655], [3.182, 1.837, 6.548], [3.182, 1.837, 8.512], [4.773, 0.919, 9.167], [4.773, 0.919, 5.893], [1.591, 4.593, 1.31], [1.591, 4.593, 3.274], [3.182, 3.674, 3.929], [3.182, 3.674, 0.655], [1.591, 4.593, 6.548], [1.591, 4.593, 8.512], [3.182, 3.674, 9.167], [3.182, 3.674, 5.893]]}, "structure_after_relaxing": {"cell_A": [[6.364, 0.0, 0.0], [-3.182, 5.511, 0.0], [0.0, 0.0, 10.491]], "symbols": ["Ga", "N", "Ga", "N", "In", "N", "Al", "N", "Ga", "N", "Ga", "N", "Al", "N", "In", "N", "Al", "N", "In", "N", "Al", "N", "Ga", "N", "Al", "N", "Ga", "N", "Al", "N", "Ga", "N"], "positions_A": [[0.026, 1.814, 1.303], [0.099, 1.88, 3.256], [1.624, 0.927, 3.909], [1.639, 0.905, 0.613], [0.027, 1.839, 6.593], [0.023, 1.716, 8.7], [1.593, 0.897, 9.198], [1.734, 0.862, 5.856], [-1.614, 4.592, 1.346], [-1.604, 4.59, 3.299], [0.023, 3.691, 3.902], [0.028, 3.698, 0.839], [-1.592, 4.614, 6.5], [-1.692, 4.7, 8.405], [-0.023, 3.723, 9.228], [0.009, 3.824, 5.879], [3.166, 1.843, 1.254], [3.085, 1.907, 3.129], [4.741, 0.92, 3.929], [4.732, 0.879, 0.714], [3.168, 1.834, 6.592], [3.129, 1.817, 8.518], [4.748, 0.894, 9.213], [4.64, 0.86, 6.033], [1.615, 4.572, 1.321], [1.622, 4.486, 3.189], [3.174, 3.655, 3.943], [3.155, 3.657, 0.638], [1.598, 4.597, 6.548], [1.677, 4.639, 8.425], [3.181, 3.688, 9.146], [3.181, 3.662, 5.942]]}}, "superlattice_before_relaxing": {"cell_A": [[6.364, 0.0, 0.0], [-3.182, 5.511, 0.0], [0.0, 0.0, 30.887]], "symbols": ["Al", "N", "Al", "N", "Ga", "N", "Ga", "N", "Al", "N", "Al", "N", "Ga", "N", "Ga", "N", "Al", "N", "Ga", "N", "Al", "N", "Ga", "N", "Ga", "N", "Al", "N", "Ga", "N", "Al", "N", "Al", "N", "Al", "N", "Al", "N", "Al", "N", "Al", "N", "Ga", "N", "Ga", "N", "Al", "N", "Ga", "N", "Ga", "N", "In", "N", "Al", "N", "Ga", "N", "Ga", "N", "Al", "N", "In", "N", "Al", "N", "In", "N", "Al", "N", "Ga", "N", "Al", "N", "Ga", "N", "Al", "N", "Ga", "N", "Ga", "N", "Ga", "N", "Ga", "N", "Ga", "N", "Al", "N", "In", "N", "Al", "N", "Ga", "N"], "positions_A": [[0.003, 1.836, 1.266], [0.034, 1.854, 3.161], [1.595, 0.919, 3.743], [1.593, 0.917, 0.713], [0.009, 1.838, 6.275], [0.005, 1.837, 8.224], [1.597, 0.92, 8.846], [1.63, 0.937, 5.647], [-1.597, 4.591, 1.264], [-1.597, 4.592, 3.171], [-0.006, 3.673, 3.743], [-0.037, 3.654, 0.701], [-1.593, 4.594, 6.276], [-1.627, 4.577, 8.237], [-0.005, 3.676, 8.846], [-0.002, 3.676, 5.636], [3.18, 1.844, 1.257], [3.146, 1.862, 3.148], [4.768, 0.926, 3.761], [4.771, 0.96, 0.695], [3.174, 1.842, 6.285], [3.175, 1.879, 8.19], [4.765, 0.925, 8.831], [4.736, 0.938, 5.715], [1.6, 4.587, 1.256], [1.596, 4.553, 3.208], [3.188, 3.669, 3.759], [3.223, 3.651, 0.635], [1.595, 4.584, 6.285], [1.625, 4.571, 8.251], [3.185, 3.668, 8.833], [3.185, 3.631, 5.653], [0.003, 1.836, 11.366], [0.034, 1.854, 13.262], [1.595, 0.919, 13.844], [1.593, 0.917, 10.814], [-1.597, 4.591, 11.365], [-1.597, 4.592, 13.272], [-0.006, 3.673, 13.844], [-0.037, 3.654, 10.802], [3.18, 1.844, 11.358], [3.146, 1.862, 13.249], [4.768, 0.926, 13.862], [4.771, 0.96, 10.796], [1.6, 4.587, 11.357], [1.596, 4.553, 13.309], [3.188, 3.669, 13.86], [3.223, 3.651, 10.735], [0.026, 1.814, 16.455], [0.099, 1.88, 18.408], [1.624, 0.927, 19.06], [1.639, 0.905, 15.764], [0.027, 1.839, 21.744], [0.023, 1.716, 23.852], [1.593, 0.897, 24.35], [1.734, 0.862, 21.007], [-1.614, 4.592, 16.498], [-1.604, 4.59, 18.45], [0.023, 3.691, 19.053], [0.028, 3.698, 15.99], [-1.592, 4.614, 21.652], [-1.692, 4.7, 23.556], [-0.023, 3.723, 24.379], [0.009, 3.824, 21.03], [3.166, 1.843, 16.405], [3.085, 1.907, 18.281], [4.741, 0.92, 19.08], [4.732, 0.879, 15.866], [3.168, 1.834, 21.744], [3.129, 1.817, 23.669], [4.748, 0.894, 24.364], [4.64, 0.86, 21.184], [1.615, 4.572, 16.472], [1.622, 4.486, 18.34], [3.174, 3.655, 19.095], [3.155, 3.657, 15.79], [1.598, 4.597, 21.699], [1.677, 4.639, 23.576], [3.181, 3.688, 24.297], [3.181, 3.662, 21.093], [0.026, 1.814, 26.945], [0.099, 1.88, 28.898], [1.624, 0.927, 29.551], [1.639, 0.905, 26.255], [-1.614, 4.592, 26.988], [-1.604, 4.59, 28.941], [0.023, 3.691, 29.544], [0.028, 3.698, 26.481], [3.166, 1.843, 26.896], [3.085, 1.907, 28.771], [4.741, 0.92, 29.571], [4.732, 0.879, 26.356], [1.615, 4.572, 26.963], [1.622, 4.486, 28.831], [3.174, 3.655, 29.585], [3.155, 3.657, 26.28]]}, "superlattice_after_relaxing": {"cell_A": [[6.364, 0.0, 0.0], [-3.182, 5.511, 0.0], [0.0, 0.0, 30.887]], "symbols": ["Al", "N", "Al", "N", "Ga", "N", "Ga", "N", "Al", "N", "Al", "N", "Ga", "N", "Ga", "N", "Al", "N", "Ga", "N", "Al", "N", "Ga", "N", "Ga", "N", "Al", "N", "Ga", "N", "Al", "N", "Al", "N", "Al", "N", "Al", "N", "Al", "N", "Al", "N", "Ga", "N", "Ga", "N", "Al", "N", "Ga", "N", "Ga", "N", "In", "N", "Al", "N", "Ga", "N", "Ga", "N", "Al", "N", "In", "N", "Al", "N", "In", "N", "Al", "N", "Ga", "N", "Al", "N", "Ga", "N", "Al", "N", "Ga", "N", "Ga", "N", "Ga", "N", "Ga", "N", "Ga", "N", "Al", "N", "In", "N", "Al", "N", "Ga", "N"], "positions_A": [[0.026, 1.837, 1.276], [0.054, 1.858, 3.171], [1.602, 0.912, 3.767], [1.605, 0.913, 0.665], [0.014, 1.834, 6.303], [0.008, 1.836, 8.251], [1.601, 0.921, 8.882], [1.635, 0.931, 5.666], [-1.581, 4.583, 1.236], [-1.585, 4.588, 3.158], [0.0, 3.67, 3.769], [-0.024, 3.642, 0.633], [-1.589, 4.591, 6.309], [-1.624, 4.576, 8.267], [-0.001, 3.675, 8.881], [0.001, 3.673, 5.658], [3.176, 1.836, 1.284], [3.144, 1.86, 3.168], [4.778, 0.923, 3.766], [4.78, 0.951, 0.809], [3.181, 1.84, 6.306], [3.179, 1.879, 8.212], [4.768, 0.925, 8.868], [4.743, 0.936, 5.725], [1.6, 4.562, 1.277], [1.601, 4.54, 3.225], [3.197, 3.666, 3.776], [3.226, 3.636, 0.638], [1.601, 4.582, 6.311], [1.629, 4.571, 8.277], [3.188, 3.666, 8.867], [3.194, 3.63, 5.669], [0.002, 1.839, 11.412], [0.03, 1.859, 13.305], [1.59, 0.92, 13.887], [1.594, 0.92, 10.85], [-1.596, 4.591, 11.405], [-1.597, 4.595, 13.307], [-0.009, 3.678, 13.895], [-0.036, 3.655, 10.835], [3.181, 1.846, 11.405], [3.148, 1.865, 13.296], [4.77, 0.928, 13.928], [4.772, 0.962, 10.831], [1.599, 4.59, 11.401], [1.593, 4.559, 13.349], [3.187, 3.677, 13.904], [3.222, 3.651, 10.769], [0.021, 1.858, 16.436], [0.091, 1.903, 18.389], [1.614, 0.931, 19.024], [1.621, 0.936, 15.779], [0.018, 1.841, 21.715], [0.018, 1.717, 23.831], [1.59, 0.898, 24.322], [1.723, 0.864, 20.98], [-1.598, 4.597, 16.433], [-1.603, 4.595, 18.403], [0.009, 3.704, 19.043], [0.022, 3.703, 15.785], [-1.604, 4.619, 21.627], [-1.7, 4.7, 23.538], [-0.027, 3.725, 24.35], [-0.001, 3.83, 21.02], [3.158, 1.862, 16.404], [3.078, 1.914, 18.276], [4.739, 0.916, 19.036], [4.738, 0.908, 15.894], [3.161, 1.839, 21.704], [3.124, 1.819, 23.641], [4.741, 0.896, 24.335], [4.634, 0.862, 21.151], [1.593, 4.572, 16.407], [1.593, 4.483, 18.289], [3.162, 3.67, 19.047], [3.154, 3.665, 15.792], [1.592, 4.602, 21.672], [1.675, 4.64, 23.554], [3.176, 3.687, 24.277], [3.172, 3.671, 21.061], [0.024, 1.806, 26.906], [0.104, 1.863, 28.853], [1.607, 0.922, 29.558], [1.642, 0.901, 26.232], [-1.609, 4.592, 26.967], [-1.592, 4.589, 28.932], [0.02, 3.656, 29.526], [0.028, 3.693, 26.458], [3.165, 1.831, 26.885], [3.087, 1.882, 28.777], [4.764, 0.914, 29.567], [4.728, 0.872, 26.338], [1.609, 4.568, 26.948], [1.614, 4.479, 28.828], [3.182, 3.648, 29.546], [3.154, 3.65, 26.276]]}, "run_times": ["r²SCAN+rVV10 relaxation of a strained layer in VASP, 2 runs (32 atoms): 1,066 to 1,580 s each on 16 vCPUs (AMD EPYC, Intel Xeon).", "r²SCAN and HSE06 levels of a strained layer in VASP, 2 runs (32 atoms): 1,500 to 1,725 s each on 16 vCPUs (AMD EPYC, Intel Xeon).", "r²SCAN levels of a strained layer, without and with spin–orbit coupling, in VASP, 2 runs (32 atoms): 636 to 981 s each on 16 vCPUs (AMD EPYC, Intel Xeon).", "r²SCAN relaxation of the superlattice in VASP, 2 runs (96 atoms): 1,726 to 3,401 s each on 60 vCPUs (AMD EPYC)."]}